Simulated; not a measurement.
{"formula": "Cs2KU2O7", "space_group": "Cmcm", "property": "relaxed structure and formation energy", "method": {"name": "r²SCAN+U (U = 1 eV on uranium)", "program": "dft", "known_error": "On oxides and halides of Ce and uranium in our tests, it missed measured formation enthalpies by 0.04 eV per atom on average."}, "notes": ["A learned potential took the relaxation's first steps, and DFT finished it. No distortion of lower symmetry was looked for, except any that an order of spins or orbitals brings, so the crystal may be unstable against one.", "The values with spin–orbit coupling rest on a further run, with no atom moved and the spins started along c. All the others leave it out.", "The hull is built from a list of measured and predicted phases of these elements, in the same method. Most of those were relaxed by a learned potential and then loosely by DFT, which in a few left the potential's cell as it was.", "The energies of the metals with a U, and of O₂, F₂ and Cl₂, each have a shift that is fitted to measured formation enthalpies.", "A label such as Cs1 counts that element's sites, in the structure's order.", "The formation energy is relative to bcc Cs, bcc K, uranium's fitted energy and O₂'s fitted energy.", "Our list of phases has no other structure of this formula, so none was compared.", "The moments on uranium are the spins alone, without the orbital moment, which opposes the spin and is usually as large or larger. The real moments on uranium, and their order, may be quite different, or they may vanish.", "Uranium has no stable isotope, so this crystal is radioactive.", "The formation energy isn't corrected for spin–orbit coupling.", "In our tests on UO₂, CeO₂ and CeF₃, the gap in r²SCAN+U was about 1 to 3 eV too narrow (against the measured gaps in Chen and Kaltsoyannis, J. Phys. Chem. C 126, 11426, 2022; Lukens et al., Chemical Science, 2023; and Itoh et al., Journal of Luminescence, 2009).", "With spin–orbit coupling a gap in r²SCAN+U is usually too narrow, so it needn't be nearer the real one than the gap without.", "r²SCAN+U can choose the wrong magnetic order, or give one to a crystal that really has none.", "With a U, an order of the f orbitals can distort a crystal far more than it really does."], "caution": "Some of these results are doubtful; see the notes after them.", "structure": {"cell": {"a": 6.147, "b": 23.745, "c": 6.147}, "sites": [["Cs", "4c", 0, 0.0582, 0.25], ["Cs", "4c", 0, 0.4414, 0.25], ["K", "4c", 0, 0.25, 0.25], ["U", "4c", 0, 0.6607, 0.25], ["U", "4c", 0, 0.8406, 0.25], ["O", "4c", 0, 0.5786, 0.25], ["O", "4c", 0, 0.7482, 0.25], ["O", "4c", 0, 0.9237, 0.25], ["O", "16h", 0.2454, 0.3378, 0.5043]], "relaxed_in": "r²SCAN+U (U = 1 eV on uranium)", "before_relaxation": {"source": "a calculated one from the Alexandria database", "space_group": "I4/mmm", "cell": {"a": 4.365, "c": 24.147}, "sites": [["Cs", "4e", 0, 0, 0.1901], ["K", "2a", 0, 0, 0], ["U", "4e", 0, 0, 0.4111], ["O", "2b", 0, 0, 0.5], ["O", "4e", 0, 0, 0.3292], ["O", "8g", 0, 0.5, 0.0872]]}}, "values": {"formation_energy_eV_per_atom": -2.933, "energy_above_hull_meV_per_atom": 28, "band_gap_eV": 1.41, "gap_is_direct": false, "least_direct_gap_eV": 1.45, "density_g_per_cm3": 6.61, "volume_Å3_per_atom": 18.69, "magnetic_order": "ferromagnetic", "kind_of_order_is_decided_in_this_method": true, "net_moment_μB_per_formula_unit": 1.0, "band_gap_with_spin_orbit_eV": 1.15, "dimensions_of_bonding": 3, "is_polar": false, "nearest_neighbours_Å": {"U–O": 1.95, "K–O": 3.01, "Cs–O": 3.1}, "neighbours": {"Cs1 and Cs2": "9 O at 3.10 to 3.29 Å", "K": "12 O (8 at 3.01 and 4 at 3.07 Å) [KO₁₂ cuboctahedron]", "U1": "6 O (1 at 1.95, 1 at 2.08 and 4 at 2.14 Å) [UO₆ octahedron]", "U2": "6 O (1 at 1.97, 1 at 2.19 and 4 at 2.21 Å) [UO₆ octahedron, uneven bonds]", "O1 and O3": "1 U at 1.95 to 1.97 Å and 5 Cs at 3.10 to 3.26 Å", "O2": "2 U at 2.08 and 2.19 Å (180° apart) and 4 K at 3.07 Å", "O4": "2 U at 2.14 and 2.21 Å (177° apart), 2 K at 3.01 Å and 2 Cs at 3.28 and 3.29 Å"}, "shortest_distances_of_other_pairs_Å": {"K–U": 3.73, "Cs–U": 3.89}, "lowest_mixture_of_other_formulas": [{"formula": "Cs2UO4", "space_group": "I4/mmm", "share_of_atoms": 0.583, "formation_energy_eV_per_atom": -2.807, "structure_is_from": "the Materials Project"}, {"formula": "KUO3", "space_group": "Pm-3m", "share_of_atoms": 0.417, "formation_energy_eV_per_atom": -3.177, "structure_is_from": "the Materials Project"}], "energy_above_that_mixture_meV_per_atom": 28}, "notes_on_the_results": {"notes": ["The crystal's structure is within 0.1 Å of space group I4/mmm.", "The crystal's relaxation began in space group I4/mmm with 12 atoms in the primitive cell, and didn't keep that symmetry.", "Through its 6 O, each U shares corners with 5 U (U–O–U 177 to 180°). That count leaves out Cs and K.", "Occupations of the f shells' natural orbitals, out of 1 for each spin, with U = 1 eV on uranium: U1, majority 0.35, 0.26 × 2, 0.14 × 2, 0.12, 0.00 and minority 0.34, 0.25 × 2, 0.14 × 2, 0.12, 0.00; U2, majority 1.00, 0.29, 0.19 × 2, 0.09 × 2, 0.07 and minority 0.22, 0.15 × 2, 0.09 × 2, 0.07, 0.00. These 5f orbitals are found without spin–orbit coupling, which would mix them, so the real states are combinations of them.", "The electrons with a U may settle in several states, and this is the lowest that a search found in this cell. The orbitals with a U have less symmetry than the starting structure, and the atoms were free to follow.", "The band gap runs from the top of the valence bands at the zone-boundary point k = (0.5, 0.5, 0) in the majority spin to the bottom of the conduction bands at the zone-boundary point k = (0.5, 0.5, 0) in the other. The least direct gap within one spin lies at the zone-boundary point k = (0.5, 0.5, 0). Here k is in the reciprocal axes of the conventional cell."]}, "run_times": {"relaxation_and_ground_state": ["The learned potential PET-OMat, first guess at the structure, which DFT may not use (12 atoms): 8 s on 4 vCPUs (Intel Xeon).", "r²SCAN+U single point, 13 runs: from 15 s (12 atoms, 49 k-points, spin-polarised) to 1.8 min (12 atoms, 100 k-points, spin-polarised, light settings) on 4 vCPUs, summing to 9.5 min.", "r²SCAN+U single point, 10 runs (spin-polarised): from 19 s (24 atoms, 64 k-points, light settings) to 1.9 min (24 atoms, 225 k-points) on 16 vCPUs (Intel Xeon), summing to 10 min.", "r²SCAN+U search for the lowest filling of the orbitals, 2 runs (spin-polarised, light settings): 19 s (24 atoms, 9 k-points) and 57 s (12 atoms, 25 k-points) on 4 vCPUs (AMD EPYC).", "r²SCAN+U relaxation, 3 runs (spin-polarised): from 98 s (12 atoms, 243 k-points, 8 steps) to 5.5 min (24 atoms, 48 k-points, 10 steps) on 16 vCPUs (Intel Xeon), summing to 9.4 min.", "r²SCAN+U single point with band energies, 3 runs (24 atoms, spin-polarised): from 50 s (24 k-points, bands at 18 k-points) to 1.8 min (100 k-points, bands at 43 k-points) on 16 vCPUs (Intel Xeon), summing to 4.1 min.", "r²SCAN+U+SOC single point with band energies, 2 runs (24 atoms, 24 k-points): 4.9 min (bands at 18 k-points) and 9.9 min (with a search for the band edges over many further k-points) on 16 vCPUs.", "Together these used 11 vCPU-hours."]}}